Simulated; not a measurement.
{"formula": "Mn2FeB2", "space_group": "P4/mbm", "property": "surface energy and work function", "of": {"face": "(1 0 0)", "terminations": ["Fe, with B at 0.64 Å beneath it as cut", "B, with Mn at 0.31 Å beneath it as cut"]}, "method": {"name": "r²SCAN on a slab", "program": "dft", "known_error": "In our r²SCAN tests on four faces of Fe and Ni, work functions were 0.25 to 1.0 eV too low, and Fe's mean surface energy matched measurement; other magnets' are untested."}, "notes": ["The slab was started in the crystal's magnetic order, and no other was tried at the face.", "The surface stress is rough: in our test on one face of a metal, it went from 0.8 to 1.9 N/m with the mesh and the thickness.", "The moments are sizes, for each element's outermost atoms, however deep those lie. Each is within a sphere whose radius is about 0.4 of its atom's shortest bond, so a change in that bond at the face changes the value by that alone.", "The slab's two sides differ, so its energy and stress are their means, and any pair of numbers is in the order of the terminations.", "The slab is bare and stoichiometric. A learned potential (PET-OMat) chose its cut and starting positions, from which r²SCAN relaxed it, with its middle held. A reconstruction may have been missed, and no other thickness was tried.", "The remaining notes are on the crystal's structure and ground state.", "r²SCAN puts the magnetic metals Cr, Fe and Co too low in energy beside many of their compounds, so one that has been made can seem unstable, most of all where that element is among its competing phases.", "r²SCAN can give a metal moments that are too large, or that the real one lacks, and can choose the wrong order."], "values": {"mean_surface_energy_J_per_m2": 3.01, "work_function_eV": [4.01, 4.72], "mean_tensile_surface_stress_averaged_over_directions_N_per_m": 2.8, "outer_atoms_move_out_from_slab_middle_A": [{"Fe": -0.03}, {"B": -0.2}], "moment_within_spheres_of_topmost_atoms_μB": [{"Fe": 2.75, "Mn": 2.86}, {"Fe": 1.95, "Mn": 2.92}], "their_moment_within_spheres_in_the_crystal_μB": [{"Fe": 2.15, "Mn": 2.37}, {"Fe": 2.15, "Mn": 2.37}]}, "structure": {"cell": {"a": 5.484, "c": 2.971}, "sites": [["Mn", "4g", 0.1741, 0.6741, 0], ["Fe", "2b", 0, 0, 0.5], ["B", "4h", 0.383, 0.883, 0.5]], "relaxed_in": "r²SCAN", "starting_structure": "a calculated one from the Alexandria database", "slab": {"atoms": 20, "thickness_A": 11.0, "surface_cell": {"a": 2.97, "b": 5.48, "gamma": 90.0}}}, "ground_state": {"method": "r²SCAN", "program": "dft", "energy_above_hull_meV_per_atom": 37, "magnetic_order": "ferromagnetic"}, "notes_on_the_results": {"notes": ["The cut breaks 24.6 Mn–B (2.20 Å), 24.6 Mn–Fe (2.51 Å), 18.4 Mn–Mn (2.70 to 2.87 Å), 12.3 Fe–B (2.20 Å) and 6.1 B–B (1.81 Å) bonds per nm², for the two new faces together.", "Another cut of this face gives 2.99 J/m²."]}, "run_times": {"this_property": ["The learned potential PET-OMat, first guess at the structure, which DFT may not use (10 atoms): 9 s on 4 vCPUs (AMD EPYC).", "The learned potential PET-OMat, screening and relaxations of candidate slabs, 3 runs (at most 96 atoms): from 53 s (1 face) to 85 s (11 faces) on 16 vCPUs, summing to 3.3 min.", "r²SCAN relaxation in a fixed cell (60 atoms, 35 k-points, spin-polarised, cell with vacuum, 6 steps): 7 s on one H100 GPU.", "r²SCAN single point (60 atoms, 70 k-points, spin-polarised, cell with vacuum): 4.5 min on 16 vCPUs (Intel Xeon).", "r²SCAN single point (10 atoms, 2,310 k-points, spin-polarised): 92 s on 4 vCPUs (Intel Xeon 6975P-C).", "r²SCAN relaxation in a fixed cell, 4 runs (spin-polarised, cell with vacuum): from 49 s (30 atoms, 65 k-points, 6 steps) to 2.6 min (40 atoms, 52 k-points, 4 steps) on 16 vCPUs, summing to 5.8 min.", "r²SCAN single point, 8 runs (spin-polarised): from 24 s (10 atoms, 2,261 k-points) to 4.0 min (60 atoms, 70 k-points, cell with vacuum) on 16 vCPUs, summing to 12 min.", "Together these used 7.0 vCPU-hours and 7 s of an H100.", "These runs were for 5 cuts of its faces together."]}}